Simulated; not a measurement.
{"formula": "KCuMgS2", "space_group": "P2/c", "property": "refractive index and optical absorption", "method": {"name": "r²SCAN by independent particles, moved to HSE06's gap, without excitons, local fields, phonons or spin–orbit coupling", "program": "our DFT code", "known_error": "In our tests on 54 crystals with direct gaps over 1.2 eV, it missed the refractive index measured below the gap by 3% on average, while Abbe numbers were about a quarter too high, and absorption near the edge was often only half the measured."}, "notes": ["The onsets share the error of HSE06's gap. In our tests on 80 compounds of Cu or Ag, HSE06 missed the measured gap by 0.35 eV on average, and was usually too narrow.", "The remaining notes are on the crystal's structure and ground state.", "r²SCAN puts Cu's and Ag's filled d levels too high, so such a compound's gap is typically 0.6 to 1.1 eV too narrow, and can close."], "values": {"refractive_index_at_long_wavelengths": 2.01, "electronic_permittivity": 4.06, "refractive_index_at_589_nm": 2.09, "refractive_index_at_589_nm_by_polarisation": {"nearly perpendicular to the bc plane": 2.06, "at 3° from c": 2.09, "along b": 2.12}, "birefringence_at_long_wavelengths": 0.053, "birefringence_at_589_nm": 0.066, "abbe_number": 18, "onset_of_direct_absorption_at_1_per_μm_eV": 3.87, "onset_above_band_gap_eV": 0.22, "onset_of_direct_absorption_at_10_per_μm_eV": 4.47, "direct_absorption_at_589_nm_per_μm": 0, "efficiency_of_an_ideal_solar_cell_0.5_μm_thick_by_direct_absorption_percent": 0.2}, "structure": {"cell": {"a": 7.121, "b": 5.382, "c": 6.436, "beta": 106.79}, "sites": [["K", "2e", 0, 0.2762, 0.25], ["Cu", "2b", 0.5, 0.5, 0], ["Mg", "2f", 0.5, 0.9954, 0.25], ["S", "4g", 0.2815, 0.216, 0.9321]], "relaxed_in": "r²SCAN", "starting_structure": "a calculated one from the Alexandria database"}, "ground_state": {"method": "r²SCAN", "program": "our DFT code", "energy_above_hull_meV_per_atom": 21, "magnetic_order": "none"}, "repeats": [{"of": "an absorption spectrum", "report": ["Optical spectrum by independent particles, in VASP with r²SCAN, on the structure that r²SCAN relaxed in our DFT code, without excitons, local fields, phonons or spin–orbit coupling. It takes from our DFT code what the highest bands add to ε₁. VASP's own direct gap at our DFT code's k-point is 2.81 eV, against 2.81 in our DFT code. VASP's spectrum is moved to the first run's gaps in HSE06, which weren't repeated here. VASP's usual k-meshes left some of the spectrum's values unsettled, so they are all from a denser run.", "It gives: Kane energy of the transition across the least direct gap, 0.11 eV; photon energy at which absorption reaches 1 per μm, 3.93 eV; height of the onset of absorption above the band gap, 0.27 eV; absorption coefficient at 589 nm, 0.00 per μm; spread of the onset of absorption between polarisations, 0.15 eV; refractive index at 589 nm, 2.09; birefringence at 589 nm, 0.064; electronic permittivity by independent particles, 4.07; Abbe number, 18.6; long-wave birefringence by independent particles, 0.052; limiting solar efficiency of a film 500 nm thick, 0.1%."]}], "notes_on_the_results": {"notes": ["Every transition is moved up by 0.90 eV, which makes the least direct gap 3.71 eV, as in HSE06. The band gap in HSE06 is 3.65 eV, and without phonons nothing is absorbed between the two.", "The transition across r²SCAN's least direct gap, at Γ, is weak: its Kane energy 2|p|²/m is 0.11 eV, as a mean over polarisations. The first transition at that point whose mean Kane energy is 1 eV or more lies 0.57 eV higher.", "Some polarisation reaches 1 per μm at 3.82 eV, and at 4.09 eV all of them do, a spread of 0.27 eV. The first polarisation lies along b and the last nearly perpendicular to the bc plane, 90° apart.", "Up to 11 eV, the mean ε₂, smoothed by 0.1 eV, has peaks of 6.3 at 5.2 eV, 5.3 at 7.3 eV and 5.2 at 8.6 eV."]}, "run_times": {"this_property": ["Our DFT code, HSE06 single point with band energies (10 atoms, 48 k-points, bands at 7 k-points): 24 s on 16 vCPUs (Intel Xeon).", "Our DFT code, r²SCAN single point with independent-particle optics (10 atoms, 72 k-points, 36-point k-mesh for the optics, 94 bands, k·p interpolation between the k-points): 49 s on 4 vCPUs (Intel Xeon).", "Our DFT code, r²SCAN single point with independent-particle optics (10 atoms, 72 k-points, 1 k-point for the optics, 20 empty bands): 20 s on 4 vCPUs (Intel Xeon).", "Together these used 11 vCPU-minutes."]}}